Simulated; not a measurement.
{"material": "monolayer WS₂ on Fe(110)", "family": "contacts to monolayer semiconductors", "design": {"channel": "WS2", "contact": "Fe", "face": null}, "system": "monolayer WS₂ on Fe(110)", "channel": "WS₂", "contact": "Fe", "contact_structure": "bcc", "contact_face": "(110)", "method": "One unstrained sheet on a slab of the contact, relaxed in r²SCAN+rVV10 by our DFT code, with 0.1 eV of Gaussian smearing, from a structure that the learned potential PET-MAD had chosen and relaxed. The free sheet's HSE06 band edges, with spin–orbit shifts from r²SCAN in VASP, are placed by the electrostatic potential at the sheet's innermost atoms. The values are the cells' weighted mean.", "check_against_measurements": {"summary": "Against published spectra of 18 monolayers on clean conductors (such as those of Bruix et al.), hole barriers were 0.20 eV off (root mean square, and 0.64 at worst), and the change from one channel to another 0.13 eV off, while three monolayer transistors' electron barriers (Xing et al. and Liu et al.) were 0.16 to 0.63 eV under the calculated ones. The change from one contact to another is much less sure: in those spectra it was 0.23 eV off, no better than predicting no change (0.20), and in devices, mostly of thicker flakes that were calculated as one sheet, it was 0.34 eV off against 0.42, a gain that rests on one laboratory's series, with only 5 of 14 large calculated changes measured at half their size or more. One more measured contact gave no result, as its relaxation didn't settle. A later comparison, with one spectrum each of MoSSe, WSSe, PtTe₂, phosphorene, arsenene and PbI₂ (such as that of Sakano et al.), was worse: their hole barriers were 0.38 eV off (0.73 for phosphorene), and a change of channel 0.41 eV, against 0.73 for predicting none. Beyond those, only the dichalcogenides of Mo and W, PtSe₂, InSe and GaSe were compared. The other properties, the metallic compounds and most of the other contacts weren't.", "properties": {"electron barrier": {"bar": "missed, with an error of 0.23 eV in a change of contact in spectra, against 0.20 for predicting no change, though it met the bar in devices and, over all the spectra, for a change of channel", "least_change_taken_as_resolved": "0.45 eV"}, "hole barrier": {"bar": "missed, with an error of 0.23 eV in a change of contact in spectra, against 0.20 for predicting no change, though it met the bar in devices and, over all the spectra, for a change of channel", "least_change_taken_as_resolved": "0.45 eV"}}, "failed": {"a barrier's change between two contacts, against spectra": "an error in a change of 0.23 eV, against a bar of 0.40 and 0.20 for predicting no change, though it beat that against devices"}}, "limits": "This is an ideal, clean and static contact to an undoped sheet, unlike a metal that is evaporated straight onto one. The free sheet's edges are moved rigidly, which leaves out the contact's screening of the gap and the mixing of their states. Barriers read from transistors can be far lower. Only pure Fe, Co and Ni have spin, and no charge density wave is looked for, though a contact's free top layer can relax into one. The sheet can shift one thin slab's work function by up to about 0.3 eV.", "caution": "Some of these results are doubtful; see the notes after them.", "definitions": "The electron barrier is the sheet's conduction edge less the Fermi level, and the hole barrier the Fermi level less its valence edge. The spacing is between the two facing planes of atoms. The work of separation parts the two without letting either relax.", "free_sheet": {"structure": "2H", "lattice_A": [3.17, 3.17], "ionisation_energy_eV": 5.89, "electron_affinity_eV": 3.823}, "values": {"electron_barrier_eV": 0.779, "hole_barrier_eV": 1.287, "work_function_of_slab_underside_eV": 4.978, "vacuum_level_change_on_adding_sheet_eV": -0.396, "rigid_work_of_separation_J_per_m2": 1.33, "spacing_between_outer_planes_A": 2.186}, "cells": [{"contact_thickness": "5 planes", "contact_strains": [0.0323, -0.0265], "area_A2": 52.2, "weight": 0.5, "values": {"electron_barrier_eV": 0.78, "hole_barrier_eV": 1.286, "work_function_of_slab_underside_eV": 4.976, "vacuum_level_change_on_adding_sheet_eV": -0.391, "rigid_work_of_separation_J_per_m2": 1.325, "spacing_between_outer_planes_A": 2.194}, "largest_force_eV_per_A": 0.028, "structure_from_learned_potential": {"cell_A": [[-6.339, 0.0, 0.0], [1.585, -8.235, 0.0], [0.0, 0.0, 26.605]], "symbols": ["W", "S", "S", "W", "S", "S", "W", "S", "S", "W", "S", "S", "W", "S", "S", "W", "S", "S", "Fe", "Fe", "Fe", "Fe", "Fe", "Fe", "Fe", "Fe", "Fe", "Fe", "Fe", "Fe", "Fe", "Fe", "Fe", "Fe", "Fe", "Fe", "Fe", "Fe", "Fe", "Fe", "Fe", "Fe", "Fe", "Fe", "Fe", "Fe", "Fe", "Fe", "Fe", "Fe", "Fe", "Fe", "Fe", "Fe", "Fe", "Fe", "Fe", "Fe", "Fe", "Fe", "Fe", "Fe", "Fe"], "positions_A": [[-6.667, -11.294, 18.052], [-6.633, -9.46, 19.603], [-6.686, -9.498, 16.451], [-8.219, -8.549, 18.057], [-8.214, -6.69, 19.571], [-8.187, -6.749, 16.437], [-3.485, -11.276, 18.062], [-3.494, -9.437, 19.605], [-3.452, -9.455, 16.483], [-5.071, -8.543, 18.004], [-5.057, -6.712, 19.55], [-5.049, -6.703, 16.341], [-6.627, -5.786, 18.003], [-6.655, -3.979, 19.596], [-6.665, -3.908, 16.439], [-3.479, -5.804, 17.996], [-3.492, -3.997, 19.599], [-3.508, -3.953, 16.461], [-0.645, 0.062, 14.288], [-4.724, -1.1, 14.322], [-2.334, -1.758, 14.288], [-0.092, -3.087, 14.324], [-4.037, -3.784, 14.291], [-1.816, -4.761, 14.237], [0.484, -5.638, 14.278], [-3.603, -6.53, 14.265], [-1.358, -7.331, 14.31], [1.321, -6.862, 12.519], [-2.729, -7.777, 12.519], [-2.025, -0.458, 12.519], [0.264, -1.372, 12.519], [-3.786, -2.287, 12.519], [-1.497, -3.202, 12.519], [0.792, -4.117, 12.519], [-3.258, -5.032, 12.519], [-0.968, -5.947, 12.519], [1.056, -5.49, 10.606], [-2.994, -6.405, 10.606], [-0.704, -7.32, 10.606], [0.0, 0.0, 10.606], [-4.05, -0.915, 10.606], [-1.761, -1.83, 10.606], [0.528, -2.745, 10.606], [-3.522, -3.66, 10.606], [-1.233, -4.575, 10.606], [0.792, -4.117, 8.745], [-3.258, -5.032, 8.745], [-0.968, -5.947, 8.745], [1.321, -6.862, 8.745], [-2.729, -7.777, 8.745], [-2.025, -0.458, 8.745], [0.264, -1.372, 8.745], [-3.786, -2.287, 8.745], [-1.497, -3.202, 8.745], [0.528, -2.745, 7.0], [-3.522, -3.66, 7.0], [-1.233, -4.575, 7.0], [1.056, -5.49, 7.0], [-2.994, -6.405, 7.0], [-0.704, -7.32, 7.0], [0.0, 0.0, 7.0], [-4.05, -0.915, 7.0], [-1.761, -1.83, 7.0]]}, "structure_after_dft": {"cell_A": [[-6.339, 0.0, 0.0], [1.585, -8.235, 0.0], [0.0, 0.0, 26.605]], "symbols": ["W", "S", "S", "W", "S", "S", "W", "S", "S", "W", "S", "S", "W", "S", "S", "W", "S", "S", "Fe", "Fe", "Fe", "Fe", "Fe", "Fe", "Fe", "Fe", "Fe", "Fe", "Fe", "Fe", "Fe", "Fe", "Fe", "Fe", "Fe", "Fe", "Fe", "Fe", "Fe", "Fe", "Fe", "Fe", "Fe", "Fe", "Fe", "Fe", "Fe", "Fe", "Fe", "Fe", "Fe", "Fe", "Fe", "Fe", "Fe", "Fe", "Fe", "Fe", "Fe", "Fe", "Fe", "Fe", "Fe"], "positions_A": [[-6.573, -11.281, 18.394], [-6.549, -9.425, 19.912], [-6.561, -9.492, 16.766], [-8.143, -8.531, 18.346], [-8.141, -6.701, 19.904], [-8.134, -6.706, 16.732], [-3.4, -11.285, 18.356], [-3.398, -9.438, 19.894], [-3.378, -9.456, 16.736], [-4.972, -8.529, 18.323], [-4.973, -6.703, 19.884], [-4.969, -6.658, 16.698], [-6.566, -5.785, 18.346], [-6.56, -3.973, 19.924], [-6.609, -3.95, 16.742], [-3.38, -5.772, 18.347], [-3.415, -3.962, 19.933], [-3.391, -3.935, 16.779], [-0.016, 0.026, 14.608], [-4.099, -0.947, 14.553], [-1.789, -1.766, 14.535], [0.53, -2.775, 14.572], [-3.476, -3.686, 14.527], [-1.177, -4.539, 14.539], [1.112, -5.504, 14.547], [-2.931, -6.398, 14.55], [-0.717, -7.299, 14.502], [1.321, -6.862, 12.535], [-2.729, -7.777, 12.535], [-2.025, -0.458, 12.535], [0.264, -1.372, 12.535], [-3.786, -2.287, 12.535], [-1.497, -3.202, 12.535], [0.792, -4.117, 12.535], [-3.258, -5.032, 12.535], [-0.968, -5.947, 12.535], [1.056, -5.49, 10.507], [-2.994, -6.405, 10.507], [-0.704, -7.32, 10.507], [0.0, 0.0, 10.507], [-4.05, -0.915, 10.507], [-1.761, -1.83, 10.507], [0.528, -2.745, 10.507], [-3.522, -3.66, 10.507], [-1.233, -4.575, 10.507], [0.792, -4.117, 8.479], [-3.258, -5.032, 8.479], [-0.968, -5.947, 8.479], [1.321, -6.862, 8.479], [-2.729, -7.777, 8.479], [-2.025, -0.458, 8.479], [0.264, -1.372, 8.479], [-3.786, -2.287, 8.479], [-1.497, -3.202, 8.479], [0.528, -2.745, 6.48], [-3.522, -3.66, 6.48], [-1.233, -4.575, 6.48], [1.056, -5.49, 6.48], [-2.994, -6.405, 6.48], [-0.704, -7.32, 6.48], [0.0, 0.0, 6.48], [-4.05, -0.915, 6.48], [-1.761, -1.83, 6.48]]}}, {"contact_thickness": "6 planes", "contact_strains": [0.0323, -0.0265], "area_A2": 52.2, "weight": 0.5, "values": {"electron_barrier_eV": 0.778, "hole_barrier_eV": 1.288, "work_function_of_slab_underside_eV": 4.98, "vacuum_level_change_on_adding_sheet_eV": -0.401, "rigid_work_of_separation_J_per_m2": 1.335, "spacing_between_outer_planes_A": 2.178}, "largest_force_eV_per_A": 0.037, "structure_from_learned_potential": {"cell_A": [[-6.339, 0.0, 0.0], [1.585, -8.235, 0.0], [0.0, 0.0, 28.459]], "symbols": ["W", "S", "S", "W", "S", "S", "W", "S", "S", "W", "S", "S", "W", "S", "S", "W", "S", "S", "Fe", "Fe", "Fe", "Fe", "Fe", "Fe", "Fe", "Fe", "Fe", "Fe", "Fe", "Fe", "Fe", "Fe", "Fe", "Fe", "Fe", "Fe", "Fe", "Fe", "Fe", "Fe", "Fe", "Fe", "Fe", "Fe", "Fe", "Fe", "Fe", "Fe", "Fe", "Fe", "Fe", "Fe", "Fe", "Fe", "Fe", "Fe", "Fe", "Fe", "Fe", "Fe", "Fe", "Fe", "Fe", "Fe", "Fe", "Fe", "Fe", "Fe", "Fe", "Fe", "Fe", "Fe"], "positions_A": [[-6.68, -11.298, 19.906], [-6.646, -9.464, 21.457], [-6.698, -9.502, 18.306], [-8.232, -8.553, 19.911], [-8.227, -6.693, 21.425], [-8.2, -6.753, 18.291], [-3.498, -11.281, 19.916], [-3.507, -9.44, 21.459], [-3.465, -9.459, 18.337], [-5.084, -8.547, 19.858], [-5.07, -6.716, 21.404], [-5.063, -6.706, 18.195], [-6.641, -5.79, 19.857], [-6.668, -3.983, 21.45], [-6.678, -3.912, 18.293], [-3.492, -5.808, 19.85], [-3.505, -4.001, 21.453], [-3.521, -3.956, 18.316], [-0.656, 0.062, 16.143], [-4.734, -1.106, 16.178], [-2.345, -1.756, 16.144], [-0.102, -3.095, 16.18], [-4.046, -3.788, 16.146], [-1.825, -4.765, 16.091], [0.475, -5.642, 16.133], [-3.612, -6.533, 16.12], [-1.368, -7.333, 16.166], [1.321, -6.862, 14.369], [-2.729, -7.777, 14.369], [-2.025, -0.458, 14.369], [0.264, -1.372, 14.369], [-3.786, -2.287, 14.369], [-1.497, -3.202, 14.369], [0.792, -4.117, 14.369], [-3.258, -5.032, 14.369], [-0.968, -5.947, 14.369], [1.056, -5.49, 12.467], [-2.994, -6.405, 12.467], [-0.704, -7.32, 12.467], [0.0, 0.0, 12.467], [-4.05, -0.915, 12.467], [-1.761, -1.83, 12.467], [0.528, -2.745, 12.467], [-3.522, -3.66, 12.467], [-1.233, -4.575, 12.467], [0.792, -4.117, 10.611], [-3.258, -5.032, 10.611], [-0.968, -5.947, 10.611], [1.321, -6.862, 10.611], [-2.729, -7.777, 10.611], [-2.025, -0.458, 10.611], [0.264, -1.372, 10.611], [-3.786, -2.287, 10.611], [-1.497, -3.202, 10.611], [0.528, -2.745, 8.748], [-3.522, -3.66, 8.748], [-1.233, -4.575, 8.748], [1.056, -5.49, 8.748], [-2.994, -6.405, 8.748], [-0.704, -7.32, 8.748], [0.0, 0.0, 8.748], [-4.05, -0.915, 8.748], [-1.761, -1.83, 8.748], [0.264, -1.372, 7.0], [-3.786, -2.287, 7.0], [-1.497, -3.202, 7.0], [0.792, -4.117, 7.0], [-3.258, -5.032, 7.0], [-0.968, -5.947, 7.0], [1.321, -6.862, 7.0], [-2.729, -7.777, 7.0], [-2.025, -0.458, 7.0]]}, "structure_after_dft": {"cell_A": [[-6.339, 0.0, 0.0], [1.585, -8.235, 0.0], [0.0, 0.0, 28.459]], "symbols": ["W", "S", "S", "W", "S", "S", "W", "S", "S", "W", "S", "S", "W", "S", "S", "W", "S", "S", "Fe", "Fe", "Fe", "Fe", "Fe", "Fe", "Fe", "Fe", "Fe", "Fe", "Fe", "Fe", "Fe", "Fe", "Fe", "Fe", "Fe", "Fe", "Fe", "Fe", "Fe", "Fe", "Fe", "Fe", "Fe", "Fe", "Fe", "Fe", "Fe", "Fe", "Fe", "Fe", "Fe", "Fe", "Fe", "Fe", "Fe", "Fe", "Fe", "Fe", "Fe", "Fe", "Fe", "Fe", "Fe", "Fe", "Fe", "Fe", "Fe", "Fe", "Fe", "Fe", "Fe", "Fe"], "positions_A": [[-6.714, -11.672, 20.309], [-6.709, -9.829, 21.847], [-6.693, -9.884, 18.696], [-8.284, -8.938, 20.257], [-8.296, -7.097, 21.805], [-8.255, -7.105, 18.641], [-3.554, -11.677, 20.275], [-3.536, -9.841, 21.821], [-3.552, -9.848, 18.648], [-5.128, -8.933, 20.27], [-5.107, -7.091, 21.806], [-5.126, -7.107, 18.629], [-6.707, -6.183, 20.267], [-6.708, -4.37, 21.846], [-6.749, -4.356, 18.673], [-3.528, -6.176, 20.236], [-3.561, -4.369, 21.831], [-3.545, -4.303, 18.671], [-0.047, 0.023, 16.514], [-4.094, -0.955, 16.522], [-1.794, -1.815, 16.445], [0.527, -2.739, 16.495], [-3.484, -3.716, 16.475], [-1.169, -4.544, 16.474], [1.08, -5.488, 16.453], [-2.953, -6.411, 16.511], [-0.734, -7.317, 16.452], [1.321, -6.862, 14.468], [-2.729, -7.777, 14.468], [-2.025, -0.458, 14.468], [0.264, -1.372, 14.468], [-3.786, -2.287, 14.468], [-1.497, -3.202, 14.468], [0.792, -4.117, 14.468], [-3.258, -5.032, 14.468], [-0.968, -5.947, 14.468], [1.056, -5.49, 12.44], [-2.994, -6.405, 12.44], [-0.704, -7.32, 12.44], [0.0, 0.0, 12.44], [-4.05, -0.915, 12.44], [-1.761, -1.83, 12.44], [0.528, -2.745, 12.44], [-3.522, -3.66, 12.44], [-1.233, -4.575, 12.44], [0.792, -4.117, 10.413], [-3.258, -5.032, 10.413], [-0.968, -5.947, 10.413], [1.321, -6.862, 10.413], [-2.729, -7.777, 10.413], [-2.025, -0.458, 10.413], [0.264, -1.372, 10.413], [-3.786, -2.287, 10.413], [-1.497, -3.202, 10.413], [0.528, -2.745, 8.388], [-3.522, -3.66, 8.388], [-1.233, -4.575, 8.388], [1.056, -5.49, 8.388], [-2.994, -6.405, 8.388], [-0.704, -7.32, 8.388], [0.0, 0.0, 8.388], [-4.05, -0.915, 8.388], [-1.761, -1.83, 8.388], [0.264, -1.372, 6.39], [-3.786, -2.287, 6.39], [-1.497, -3.202, 6.39], [0.792, -4.117, 6.39], [-3.258, -5.032, 6.39], [-0.968, -5.947, 6.39], [1.321, -6.862, 6.39], [-2.729, -7.777, 6.39], [-2.025, -0.458, 6.39]]}}], "notes_on_the_results": {"notes": ["the sheet is chemically bound, by over 1 J/m², so mixed states may lie in its gap, and the barriers only say where the free sheet's edges would lie"]}, "run_times": ["starting structure from the learned potential PET-MAD, 2 runs (63 to 72 atoms): 68 to 72 s each on 16 vCPUs (AMD EPYC).", "r²SCAN+rVV10 relaxation in our DFT code, 2 runs (63 to 72 atoms): 765 to 1,227 s each on 60 vCPUs (AMD EPYC).", "r²SCAN+rVV10 single point in our DFT code, 2 runs (63 to 72 atoms): 681 to 789 s each on 60 vCPUs (AMD EPYC).", "r²SCAN+rVV10 single points on the whole and its two parts in our DFT code, 2 runs (63 to 72 atoms): 187 to 241 s each on 60 vCPUs (AMD EPYC)."]}